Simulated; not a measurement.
{"series": "Fluorite oxides with 2 uncompensated anion vacancies, in a cell of 32 formula units, as a (001) film at 0% strain", "what_changes": "the host", "about": "These values are gathered from the members' own records, and the series may have further members that aren't given here. A pair of members is compared in the methods that have both. The methods disagree on it if two put it in opposite orders, each by more than any stated margin, and it's otherwise too close to tell if one is within that margin. Signs are counted likewise. A percentage is null where the mean size is within the margin. Agreement between methods doesn't show that they're right.", "quantities": [{"quantity": "the monoclinic (P2₁/c) phase's energy over that of the polar phase in the film's named orientation, in meV per formula unit", "methods_and_checks": ["DFT, from structures that the learned potential PET-MAD proposed. Each semilocal functional has its own relaxations, and any other method is a single point on those of r²SCAN+rVV10. A film is a bulk cell, strained from its own composition's stress-free polar phase. This phase takes its lowest orientation on that plane in r²SCAN+rVV10, while the polar one that it's set against isn't turned. The other methods mostly keep that orientation, which needn't be their lowest. The nearest checks against measurements follow, for r²SCAN+rVV10. The tetragonal phase's energy over the monoclinic's at 0 K, against the heats of that change in hot HfO2 and ZrO2: 28% too high on 2 values (mark 30%); the change is 98% off. This missed our marks. Whether the dopants with which one lab found a high remanent polarisation (Y, La, Sr, Ba, Nd, Sm and Er) favour polar over monoclinic HfO2, at 6.25%, more than those with a low one (Al, Ga, In, Mg, Co and Ni): 42 of 42 pairs go the right way. This met our marks. The order within either group wasn't tested. Which way HfO2's phases move with more Y, Sr, Ba, Mg or Ce, against experiment: 5 of 6 go the right way. This met our marks. The wrong one is Mg's."], "members": [{"member": "Hf0.5Zr0.5O2", "r²SCAN+rVV10": -25.6, "r²SCAN": -39.2, "PBEsol": -38.9, "LDA": -28.6, "HSE06": -45.9}, {"member": "HfO2", "r²SCAN+rVV10": -30.2, "r²SCAN": -44.9, "PBEsol": -45.7, "LDA": -37.1, "HSE06": -49.7}, {"member": "ZrO2", "r²SCAN+rVV10": -23.5, "r²SCAN": -37.0, "PBEsol": -39.0, "LDA": -28.1, "HSE06": -46.9}], "agreement": {"margin": 2.0, "all methods": {"on_each_member's_sign": {"agree": 3, "disagree": 0}, "on_each_pair's_order": {"agree": 2, "disagree": 0, "too_close_to_tell": 1}}, "r²SCAN against r²SCAN+rVV10": {"on_each_member's_sign": {"agree": 3, "disagree": 0}, "on_each_pair's_order": {"agree": 3, "disagree": 0}, "mean_difference": -13.9, "mean_absolute_difference_as_percent_of_the_mean_size": 52.7, "mean_absolute_difference_in_changes_between_members_as_percent_of_their_mean_size": 17.9}, "PBEsol against r²SCAN+rVV10": {"on_each_member's_sign": {"agree": 3, "disagree": 0}, "on_each_pair's_order": {"agree": 2, "disagree": 0, "too_close_to_tell": 1}, "mean_difference": -14.8, "mean_absolute_difference_as_percent_of_the_mean_size": 55.9, "mean_absolute_difference_in_changes_between_members_as_percent_of_their_mean_size": 32.8}, "LDA against r²SCAN+rVV10": {"on_each_member's_sign": {"agree": 3, "disagree": 0}, "on_each_pair's_order": {"agree": 2, "disagree": 0, "too_close_to_tell": 1}, "mean_difference": -4.83, "mean_absolute_difference_as_percent_of_the_mean_size": 18.3, "mean_absolute_difference_in_changes_between_members_as_percent_of_their_mean_size": 58.2}, "HSE06 against r²SCAN+rVV10": {"on_each_member's_sign": {"agree": 3, "disagree": 0}, "on_each_pair's_order": {"agree": 2, "disagree": 0, "too_close_to_tell": 1}, "mean_difference": -21.1, "mean_absolute_difference_as_percent_of_the_mean_size": 79.7, "mean_absolute_difference_in_changes_between_members_as_percent_of_their_mean_size": 58.2}}}, {"quantity": "the tetragonal (P4₂/nmc) phase's energy over that of the polar phase in the film's named orientation, in meV per formula unit", "methods_and_checks": ["DFT, from structures that the learned potential PET-MAD proposed. Each semilocal functional has its own relaxations, and any other method is a single point on those of r²SCAN+rVV10. A film is a bulk cell, strained from its own composition's stress-free polar phase. This phase takes its lowest orientation on that plane in r²SCAN+rVV10, while the polar one that it's set against isn't turned. The other methods mostly keep that orientation, which needn't be their lowest. The nearest checks against measurements follow, for r²SCAN+rVV10. The tetragonal phase's energy over the monoclinic's at 0 K, against the heats of that change in hot HfO2 and ZrO2: 28% too high on 2 values (mark 30%); the change is 98% off. This missed our marks. Whether the dopants with which one lab found a high remanent polarisation (Y, La, Sr, Ba, Nd, Sm and Er) favour polar over monoclinic HfO2, at 6.25%, more than those with a low one (Al, Ga, In, Mg, Co and Ni): 42 of 42 pairs go the right way. This met our marks. The order within either group wasn't tested. Which way HfO2's phases move with more Y, Sr, Ba, Mg or Ce, against experiment: 5 of 6 go the right way. This met our marks. The wrong one is Mg's."], "members": [{"member": "Hf0.5Zr0.5O2", "r²SCAN+rVV10": 49.1, "r²SCAN": 49.8, "PBEsol": 49.4, "LDA": 42.1, "HSE06": 48.8}, {"member": "HfO2", "note": "Its own record lists a doubt. Of the Hf and Zr that could have eight bonds in the tetragonal cell, fewer keep them in r²SCAN (0%) and PBEsol (0%) than in r²SCAN+rVV10 (100%). So that cell has distorted there, and part of the difference between the functionals is one of structure.", "r²SCAN+rVV10": 78.4, "PBEsol": 62.2, "LDA": 71.1, "HSE06": 73.1}, {"member": "ZrO2", "r²SCAN+rVV10": 25.6, "r²SCAN": 27.5, "PBEsol": 28.4, "LDA": 17.9, "HSE06": 29.9}]}, {"quantity": "the best-oriented polar phase's energy over that of the polar phase in the film's named orientation, in meV per formula unit", "methods_and_checks": ["DFT, from structures that the learned potential PET-MAD proposed. Each semilocal functional has its own relaxations, and any other method is a single point on those of r²SCAN+rVV10. A film is a bulk cell, strained from its own composition's stress-free polar phase. This phase takes its lowest orientation on that plane in r²SCAN+rVV10, while the polar one that it's set against isn't turned. The other methods mostly keep that orientation, which needn't be their lowest. The nearest checks against measurements follow, for r²SCAN+rVV10. The tetragonal phase's energy over the monoclinic's at 0 K, against the heats of that change in hot HfO2 and ZrO2: 28% too high on 2 values (mark 30%); the change is 98% off. This missed our marks. Whether the dopants with which one lab found a high remanent polarisation (Y, La, Sr, Ba, Nd, Sm and Er) favour polar over monoclinic HfO2, at 6.25%, more than those with a low one (Al, Ga, In, Mg, Co and Ni): 42 of 42 pairs go the right way. This met our marks. The order within either group wasn't tested. Which way HfO2's phases move with more Y, Sr, Ba, Mg or Ce, against experiment: 5 of 6 go the right way. This met our marks. The wrong one is Mg's."], "members": [{"member": "Hf0.5Zr0.5O2", "r²SCAN+rVV10": 0.0, "r²SCAN": 0.0, "PBEsol": 0.0, "LDA": 0.0, "HSE06": 0.1}, {"member": "HfO2", "r²SCAN+rVV10": 0.0, "r²SCAN": 0.0, "PBEsol": 0.0, "LDA": 0.0, "HSE06": 0.0}, {"member": "ZrO2", "r²SCAN+rVV10": 0.0, "r²SCAN": 0.0, "PBEsol": 0.0, "LDA": 0.1, "HSE06": 0.0}], "agreement": {"margin": 2.0, "all methods": {"on_each_member's_sign": {"agree": 0, "disagree": 0, "too_close_to_tell": 3}, "on_each_pair's_order": {"agree": 0, "disagree": 0, "too_close_to_tell": 3}}, "r²SCAN against r²SCAN+rVV10": {"on_each_member's_sign": {"agree": 0, "disagree": 0, "too_close_to_tell": 3}, "on_each_pair's_order": {"agree": 0, "disagree": 0, "too_close_to_tell": 3}, "mean_difference": 0.0, "mean_absolute_difference_as_percent_of_the_mean_size": null, "mean_absolute_difference_in_changes_between_members_as_percent_of_their_mean_size": null}, "PBEsol against r²SCAN+rVV10": {"on_each_member's_sign": {"agree": 0, "disagree": 0, "too_close_to_tell": 3}, "on_each_pair's_order": {"agree": 0, "disagree": 0, "too_close_to_tell": 3}, "mean_difference": 0.0, "mean_absolute_difference_as_percent_of_the_mean_size": null, "mean_absolute_difference_in_changes_between_members_as_percent_of_their_mean_size": null}, "LDA against r²SCAN+rVV10": {"on_each_member's_sign": {"agree": 0, "disagree": 0, "too_close_to_tell": 3}, "on_each_pair's_order": {"agree": 0, "disagree": 0, "too_close_to_tell": 3}, "mean_difference": 0.0333, "mean_absolute_difference_as_percent_of_the_mean_size": null, "mean_absolute_difference_in_changes_between_members_as_percent_of_their_mean_size": null}, "HSE06 against r²SCAN+rVV10": {"on_each_member's_sign": {"agree": 0, "disagree": 0, "too_close_to_tell": 3}, "on_each_pair's_order": {"agree": 0, "disagree": 0, "too_close_to_tell": 3}, "mean_difference": 0.0333, "mean_absolute_difference_as_percent_of_the_mean_size": null, "mean_absolute_difference_in_changes_between_members_as_percent_of_their_mean_size": null}}}, {"quantity": "the polar phase's gap, in eV", "methods_and_checks": ["DFT, from structures that the learned potential PET-MAD proposed. Each semilocal functional has its own relaxations, and any other method is a single point on those of r²SCAN+rVV10. A film is a bulk cell, strained from its own composition's stress-free polar phase. The gap counts a defect's level. The nearest checks against measurements follow. The HSE06 gap, against a film of Hf0.5Zr0.5O2: 6% too high on 1 value (mark 10%). This met our marks."], "members": [{"member": "Hf0.5Zr0.5O2", "r²SCAN+rVV10": 1.73, "r²SCAN": 1.72, "PBEsol": 1.41, "LDA": 1.39, "HSE06": 2.37}, {"member": "HfO2", "r²SCAN+rVV10": 1.59, "r²SCAN": 1.58, "PBEsol": 1.3, "LDA": 1.28, "HSE06": 2.17}, {"member": "ZrO2", "r²SCAN+rVV10": 1.6, "r²SCAN": 1.58, "PBEsol": 1.28, "LDA": 1.25, "HSE06": 2.22}], "agreement": {"margin": 0.03, "all methods": {"on_each_member's_sign": {"agree": 3, "disagree": 0}, "on_each_pair's_order": {"agree": 2, "disagree": 0, "too_close_to_tell": 1}}, "r²SCAN against r²SCAN+rVV10": {"on_each_member's_sign": {"agree": 3, "disagree": 0}, "on_each_pair's_order": {"agree": 2, "disagree": 0, "too_close_to_tell": 1}, "mean_difference": -0.0133, "mean_absolute_difference_as_percent_of_the_mean_size": 0.8, "mean_absolute_difference_in_changes_between_members_as_percent_of_their_mean_size": 7.1}, "PBEsol against r²SCAN+rVV10": {"on_each_member's_sign": {"agree": 3, "disagree": 0}, "on_each_pair's_order": {"agree": 2, "disagree": 0, "too_close_to_tell": 1}, "mean_difference": -0.31, "mean_absolute_difference_as_percent_of_the_mean_size": 18.9, "mean_absolute_difference_in_changes_between_members_as_percent_of_their_mean_size": 21.4}, "LDA against r²SCAN+rVV10": {"on_each_member's_sign": {"agree": 3, "disagree": 0}, "on_each_pair's_order": {"agree": 2, "disagree": 0, "too_close_to_tell": 1}, "mean_difference": -0.333, "mean_absolute_difference_as_percent_of_the_mean_size": 20.3, "mean_absolute_difference_in_changes_between_members_as_percent_of_their_mean_size": 28.6}, "HSE06 against r²SCAN+rVV10": {"on_each_member's_sign": {"agree": 3, "disagree": 0}, "on_each_pair's_order": {"agree": 2, "disagree": 0, "too_close_to_tell": 1}, "mean_difference": 0.613, "mean_absolute_difference_as_percent_of_the_mean_size": 37.4, "mean_absolute_difference_in_changes_between_members_as_percent_of_their_mean_size": 42.9}}}, {"quantity": "the barrier to uniform reversal by the tetragonal structure, in meV per formula unit", "methods_and_checks": ["DFT, from structures that the learned potential PET-MAD proposed. Each semilocal functional has its own relaxations, and any other method is a single point on those of r²SCAN+rVV10. A film is a bulk cell, strained from its own composition's stress-free polar phase. A barrier is its top over the starting state, so it leaves out the larger climb from any lower structure on the way. Barriers have no measured values. The nearest checks against measurements follow, for r²SCAN+rVV10. The steepest slope of a uniform reversal's energy against its polarisation, on the route where it's least, against the coercive fields along c of (111) HfO2 films with Ce, Y or Zr: 7.7 times as large on 5 values (mark 50%). This missed our marks. Films switch by nuclei and moving walls."], "members": [{"member": "Hf0.5Zr0.5O2", "note": "No value, for a reason that its own record gives."}, {"member": "HfO2", "note": "Its own record lists a doubt. In r²SCAN the band by the tetragonal structure settled on another way than in r²SCAN+rVV10, so its top (79.1 meV per formula unit) isn't counted as this route's barrier.", "r²SCAN+rVV10": 82.9, "PBEsol": 78.8, "LDA": 79.4, "HSE06": 76.5}, {"member": "ZrO2", "r²SCAN+rVV10": 45.4, "r²SCAN": 43.4, "PBEsol": 46.6, "LDA": 45.4, "HSE06": 42.7}], "agreement": {"margin": 2.0, "all methods": {"on_each_member's_sign": {"agree": 2, "disagree": 0}, "on_each_pair's_order": {"agree": 1, "disagree": 0}}, "PBEsol against r²SCAN+rVV10": {"on_each_member's_sign": {"agree": 2, "disagree": 0}, "on_each_pair's_order": {"agree": 1, "disagree": 0}, "mean_difference": -1.45, "mean_absolute_difference_as_percent_of_the_mean_size": 4.1, "mean_absolute_difference_in_changes_between_members_as_percent_of_their_mean_size": 14.1}, "LDA against r²SCAN+rVV10": {"on_each_member's_sign": {"agree": 2, "disagree": 0}, "on_each_pair's_order": {"agree": 1, "disagree": 0}, "mean_difference": -1.75, "mean_absolute_difference_as_percent_of_the_mean_size": 2.7, "mean_absolute_difference_in_changes_between_members_as_percent_of_their_mean_size": 9.3}, "HSE06 against r²SCAN+rVV10": {"on_each_member's_sign": {"agree": 2, "disagree": 0}, "on_each_pair's_order": {"agree": 1, "disagree": 0}, "mean_difference": -4.55, "mean_absolute_difference_as_percent_of_the_mean_size": 7.1, "mean_absolute_difference_in_changes_between_members_as_percent_of_their_mean_size": 9.9}}}, {"quantity": "the barrier to uniform reversal across the cation planes, in meV per formula unit", "methods_and_checks": ["DFT, from structures that the learned potential PET-MAD proposed. Each semilocal functional has its own relaxations, and any other method is a single point on those of r²SCAN+rVV10. A film is a bulk cell, strained from its own composition's stress-free polar phase. A barrier is its top over the starting state, so it leaves out the larger climb from any lower structure on the way. Barriers have no measured values. The nearest checks against measurements follow, for r²SCAN+rVV10. The steepest slope of a uniform reversal's energy against its polarisation, on the route where it's least, against the coercive fields along c of (111) HfO2 films with Ce, Y or Zr: 7.7 times as large on 5 values (mark 50%). This missed our marks. Films switch by nuclei and moving walls."], "members": [{"member": "Hf0.5Zr0.5O2", "r²SCAN+rVV10": 129.0, "r²SCAN": 145.3, "PBEsol": 131.0, "LDA": 121.7, "HSE06": 164.9}, {"member": "HfO2", "r²SCAN+rVV10": 148.1, "r²SCAN": 164.8, "PBEsol": 148.5, "LDA": 139.6, "HSE06": 183.2}, {"member": "ZrO2", "r²SCAN+rVV10": 110.8, "r²SCAN": 126.9, "PBEsol": 114.3, "LDA": 104.7, "HSE06": 147.9}], "agreement": {"margin": 2.0, "all methods": {"on_each_member's_sign": {"agree": 3, "disagree": 0}, "on_each_pair's_order": {"agree": 3, "disagree": 0}}, "r²SCAN against r²SCAN+rVV10": {"on_each_member's_sign": {"agree": 3, "disagree": 0}, "on_each_pair's_order": {"agree": 3, "disagree": 0}, "mean_difference": 16.4, "mean_absolute_difference_as_percent_of_the_mean_size": 12.7, "mean_absolute_difference_in_changes_between_members_as_percent_of_their_mean_size": 1.6}, "PBEsol against r²SCAN+rVV10": {"on_each_member's_sign": {"agree": 3, "disagree": 0}, "on_each_pair's_order": {"agree": 3, "disagree": 0}, "mean_difference": 1.97, "mean_absolute_difference_as_percent_of_the_mean_size": 1.5, "mean_absolute_difference_in_changes_between_members_as_percent_of_their_mean_size": 8.3}, "LDA against r²SCAN+rVV10": {"on_each_member's_sign": {"agree": 3, "disagree": 0}, "on_each_pair's_order": {"agree": 3, "disagree": 0}, "mean_difference": -7.3, "mean_absolute_difference_as_percent_of_the_mean_size": 5.6, "mean_absolute_difference_in_changes_between_members_as_percent_of_their_mean_size": 6.4}, "HSE06 against r²SCAN+rVV10": {"on_each_member's_sign": {"agree": 3, "disagree": 0}, "on_each_pair's_order": {"agree": 3, "disagree": 0}, "mean_difference": 36.0, "mean_absolute_difference_as_percent_of_the_mean_size": 27.9, "mean_absolute_difference_in_changes_between_members_as_percent_of_their_mean_size": 5.4}}}, {"quantity": "the barrier on the lowest free path found, in meV per formula unit", "methods_and_checks": ["DFT, from structures that the learned potential PET-MAD proposed. Each semilocal functional has its own relaxations, and any other method is a single point on those of r²SCAN+rVV10. A film is a bulk cell, strained from its own composition's stress-free polar phase. A barrier is its top over the starting state, so it leaves out the larger climb from any lower structure on the way. On a free path the rows of atoms needn't reverse in step, so its barrier depends on the cell's size. The main method is r²SCAN+rVV10. The other methods have only the saddle that is highest in the main one. Barriers have no measured values. The nearest checks against measurements follow, for r²SCAN+rVV10. The steepest slope of a uniform reversal's energy against its polarisation, on the route where it's least, against the coercive fields along c of (111) HfO2 films with Ce, Y or Zr: 7.7 times as large on 5 values (mark 50%). This missed our marks. Films switch by nuclei and moving walls."], "members": [{"member": "Hf0.5Zr0.5O2", "note": "Its own record lists a doubt. r²SCAN+rVV10 found no saddle near the free path's top, which was only relaxed across PET-MAD's path, and wasn't relaxed in other functionals.", "r²SCAN+rVV10": 37.1, "HSE06": 41.6}, {"member": "HfO2", "r²SCAN+rVV10": 39.6, "r²SCAN": 40.4, "PBEsol": 36.5, "LDA": 38.1, "HSE06": 43.2}, {"member": "ZrO2", "r²SCAN+rVV10": 35.2, "r²SCAN": 36.7, "PBEsol": 32.7, "LDA": 34.4, "HSE06": 40.4}], "agreement": {"margin": 2.0, "all methods": {"on_each_member's_sign": {"agree": 3, "disagree": 0}, "on_each_pair's_order": {"agree": 1, "disagree": 0, "too_close_to_tell": 2}}, "HSE06 against r²SCAN+rVV10": {"on_each_member's_sign": {"agree": 3, "disagree": 0}, "on_each_pair's_order": {"agree": 1, "disagree": 0, "too_close_to_tell": 2}, "mean_difference": 4.43, "mean_absolute_difference_as_percent_of_the_mean_size": 11.9, "mean_absolute_difference_in_changes_between_members_as_percent_of_their_mean_size": 36.4}, "r²SCAN against r²SCAN+rVV10": {"on_each_member's_sign": {"agree": 2, "disagree": 0}, "on_each_pair's_order": {"agree": 1, "disagree": 0}, "mean_difference": 1.15, "mean_absolute_difference_as_percent_of_the_mean_size": 3.1, "mean_absolute_difference_in_changes_between_members_as_percent_of_their_mean_size": 15.9}, "PBEsol against r²SCAN+rVV10": {"on_each_member's_sign": {"agree": 2, "disagree": 0}, "on_each_pair's_order": {"agree": 1, "disagree": 0}, "mean_difference": -2.8, "mean_absolute_difference_as_percent_of_the_mean_size": 7.5, "mean_absolute_difference_in_changes_between_members_as_percent_of_their_mean_size": 13.6}, "LDA against r²SCAN+rVV10": {"on_each_member's_sign": {"agree": 2, "disagree": 0}, "on_each_pair's_order": {"agree": 1, "disagree": 0}, "mean_difference": -1.15, "mean_absolute_difference_as_percent_of_the_mean_size": 3.1, "mean_absolute_difference_in_changes_between_members_as_percent_of_their_mean_size": 15.9}}}, {"quantity": "the polarisation that reverses by the tetragonal structure, in μC/cm²", "methods_and_checks": ["DFT, from structures that the learned potential PET-MAD proposed. Each semilocal functional has its own relaxations, and any other method is a single point on those of r²SCAN+rVV10. A film is a bulk cell, strained from its own composition's stress-free polar phase. The nearest checks against measurements follow, for r²SCAN+rVV10. The polarisation by the tetragonal route, against spontaneous ones inferred from Y-doped HfO2 films: 12% off on 3 values (mark 20%). This met our marks. That polarisation, against √3 times the remanent one of (111) HfO2 films with Ce, Y or Zr: 2.1 times as large on 5 values (mark 20%); the changes are 46% off; 2 of 2 go the right way. This missed our marks. A remanent value counts only the part of a film that is polar and switches."], "members": [{"member": "Hf0.5Zr0.5O2", "note": "No value, for a reason that its own record gives."}, {"member": "HfO2", "r²SCAN+rVV10": 55.2, "r²SCAN": 53.2, "PBEsol": 55.8, "LDA": 58.3}, {"member": "ZrO2", "r²SCAN+rVV10": 55.7, "r²SCAN": 53.7, "PBEsol": 56.8, "LDA": 58.9}], "agreement": {"margin": 0.3, "all methods": {"on_each_member's_sign": {"agree": 2, "disagree": 0}, "on_each_pair's_order": {"agree": 1, "disagree": 0}}, "r²SCAN against r²SCAN+rVV10": {"on_each_member's_sign": {"agree": 2, "disagree": 0}, "on_each_pair's_order": {"agree": 1, "disagree": 0}, "mean_difference": -2.0, "mean_absolute_difference_as_percent_of_the_mean_size": 3.6, "mean_absolute_difference_in_changes_between_members_as_percent_of_their_mean_size": 0.0}, "PBEsol against r²SCAN+rVV10": {"on_each_member's_sign": {"agree": 2, "disagree": 0}, "on_each_pair's_order": {"agree": 1, "disagree": 0}, "mean_difference": 0.85, "mean_absolute_difference_as_percent_of_the_mean_size": 1.5, "mean_absolute_difference_in_changes_between_members_as_percent_of_their_mean_size": 100.0}, "LDA against r²SCAN+rVV10": {"on_each_member's_sign": {"agree": 2, "disagree": 0}, "on_each_pair's_order": {"agree": 1, "disagree": 0}, "mean_difference": 3.15, "mean_absolute_difference_as_percent_of_the_mean_size": 5.7, "mean_absolute_difference_in_changes_between_members_as_percent_of_their_mean_size": 20.0}}}, {"quantity": "the polarisation that reverses across the cation planes, in μC/cm²", "methods_and_checks": ["DFT, from structures that the learned potential PET-MAD proposed. Each semilocal functional has its own relaxations, and any other method is a single point on those of r²SCAN+rVV10. A film is a bulk cell, strained from its own composition's stress-free polar phase. The nearest checks against measurements follow, for r²SCAN+rVV10. The polarisation by the tetragonal route, against spontaneous ones inferred from Y-doped HfO2 films: 12% off on 3 values (mark 20%). This met our marks. That polarisation, against √3 times the remanent one of (111) HfO2 films with Ce, Y or Zr: 2.1 times as large on 5 values (mark 20%); the changes are 46% off; 2 of 2 go the right way. This missed our marks. A remanent value counts only the part of a film that is polar and switches."], "members": [{"member": "Hf0.5Zr0.5O2", "r²SCAN+rVV10": 65.5, "r²SCAN": 67.0, "PBEsol": 65.1, "LDA": 64.6}, {"member": "HfO2", "r²SCAN+rVV10": 66.9, "r²SCAN": 68.3, "PBEsol": 66.5, "LDA": 66.0}, {"member": "ZrO2", "r²SCAN+rVV10": 64.4, "r²SCAN": 66.0, "PBEsol": 64.0, "LDA": 63.6}], "agreement": {"margin": 0.3, "all methods": {"on_each_member's_sign": {"agree": 3, "disagree": 0}, "on_each_pair's_order": {"agree": 3, "disagree": 0}}, "r²SCAN against r²SCAN+rVV10": {"on_each_member's_sign": {"agree": 3, "disagree": 0}, "on_each_pair's_order": {"agree": 3, "disagree": 0}, "mean_difference": 1.5, "mean_absolute_difference_as_percent_of_the_mean_size": 2.3, "mean_absolute_difference_in_changes_between_members_as_percent_of_their_mean_size": 8.0}, "PBEsol against r²SCAN+rVV10": {"on_each_member's_sign": {"agree": 3, "disagree": 0}, "on_each_pair's_order": {"agree": 3, "disagree": 0}, "mean_difference": -0.4, "mean_absolute_difference_as_percent_of_the_mean_size": 0.6, "mean_absolute_difference_in_changes_between_members_as_percent_of_their_mean_size": 0.0}, "LDA against r²SCAN+rVV10": {"on_each_member's_sign": {"agree": 3, "disagree": 0}, "on_each_pair's_order": {"agree": 3, "disagree": 0}, "mean_difference": -0.867, "mean_absolute_difference_as_percent_of_the_mean_size": 1.3, "mean_absolute_difference_in_changes_between_members_as_percent_of_their_mean_size": 4.0}}}]}